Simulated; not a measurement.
{"material": "amorphous Mg₀.₇Dy₀.₃O₁.₁₅ on GaN", "family": "amorphous insulators on GaN and silicon carbide", "design": {"channel": "GaN", "host": "Mg", "guest": "Dy", "share": 0.3, "nitrogen": 0}, "what": "one cell of amorphous Mg₀.₇Dy₀.₃O₁.₁₅", "formula": "Dy16Mg38O62", "method": "Quenched from the melt with the learned potential PET-MAD, which also gave the vibrations, and relaxed with its cell in r²SCAN (our DFT code). The gap with vibrations is from one snapshot, so its difference from the gap at rest is noisy. A gap is at Γ. It passes over one filled level for every 20 anions, and up to as many empty ones that are spread over fewer than ten atoms. The optical permittivity is from r²SCAN in VASP.", "check_against_measurements": {"summary": "Barriers for holes were compared with 18 photoemission values from three groups, mostly of simple oxides on GaN. A change of insulator within one group's values was 0.63 eV off, against 1.03 eV for predicting no change, but among the metal oxides alone it was hardly better than predicting no change. Barriers for electrons failed the same check (1.6 eV off, no better than no change), and oxynitrides, the interface's own dipole and the other properties are unchecked.", "properties": {"barrier for holes": {"bar": "missed, with an error in a change of 0.63 eV, where 0.5 was allowed and predicting no change gives 1.03", "least_change_taken_as_resolved": "0.65 eV"}}, "failed": {"barrier for electrons": "an error in a change of 1.63 eV, against a bar of 0.50 and 1.60 for predicting no change"}}, "known_limit": "Against 12 measured cases on GaN and SiC, ten of this method's conduction edges were within about 0.8 eV, as often high as low. MgO's was about 3 eV too low, and that of an oxide of Al and Ti 1.5 eV too high. So a change in the barrier for electrons between insulators was no better than predicting none. Where our DFT code holds a lanthanide's 4f shell in the core, it uses pslibrary's PAW files with an added f projector. That projector was set by agreement with VASP, so a repeat in VASP isn't wholly independent.", "caveats": ["The learned potential treated Dy as Y. DFT has Dy with its 4f shell in the core, so the edges leave out any 4f levels.", "By our own rule, a cell is partly crystallised if its cations' strongest Bragg peak is over half a perfect crystal's. Glassy ones have 0.15 to 0.4 of it, and some lie between.", "The hybrid's gaps of these glasses can miss those of real films by about 2 eV either way. Silica's is 9.9 eV against a measured 8.9 (Afanas'ev and Stesmans, 2000), and MgO's barriers on GaN are 2.3 eV for holes and 0.1 for electrons, against a measured 1.2 and 2.8 (Supardan and colleagues, 2019)."], "quench_ps": 13.8, "partly_crystallised": false, "density_g_cm3": 4.943, "optical_permittivity_zz": 3.237, "gap_ev": {"r2scan": 3.443, "hse06": 4.396, "dielectric_dependent_pbe0": 5.664, "dielectric_dependent_pbe0_with_vibrations": 5.47}, "cations": {"Dy": {"anions_around": 5.938, "median_bond_angstrom": 2.278}, "Mg": {"anions_around": 4.553, "median_bond_angstrom": 2.024}}, "largest_force_left_ev_angstrom": 0.032, "structure_from_learned_potential": {"lattice_angstrom": [[11.52, 0.0, 0.0], [0.0, 11.52, 0.0], [0.0, 0.0, 11.52]], "sites_fractional": [["O", 0.0002, 0.6199, 0.1088], ["O", 0.4682, 0.706, 0.5621], ["Mg", 0.3131, 0.9006, 0.8013], ["Mg", 0.2604, 0.8522, 0.0855], ["Dy", 0.6278, 0.8598, 0.851], ["O", 0.4953, 0.4479, 0.0749], ["O", 0.5712, 0.4491, 0.3437], ["Dy", 0.3901, 0.0852, 0.0099], ["Mg", 0.8046, 0.9377, 0.0389], ["Dy", 0.4036, 0.56, 0.6662], ["O", 0.835, 0.0195, 0.6765], ["Dy", 0.4861, 0.603, 0.4009], ["Mg", 0.6204, 0.7676, 0.5761], ["O", 0.8856, 0.3494, 0.1026], ["Dy", 0.096, 0.1688, 0.3735], ["O", 0.5089, 0.6861, 0.8986], ["Dy", 0.8948, 0.8394, 0.6657], ["Mg", 0.9514, 0.3477, 0.2721], ["Mg", 0.2136, 0.6461, 0.4057], ["Mg", 0.6846, 0.0539, 0.6135], ["O", 0.3318, 0.7059, 0.3041], ["O", 0.0761, 0.2419, 0.1924], ["O", 0.5778, 0.1593, 0.6929], ["O", 0.1441, 0.8554, 0.2011], ["Mg", 0.9999, 0.7911, 0.1493], ["Mg", 0.1379, 0.5895, 0.0183], ["O", 0.0483, 0.6316, 0.372], ["O", 0.658, 0.2912, 0.199], ["O", 0.7369, 0.0097, 0.8951], ["O", 0.5201, 0.1254, 0.3492], ["O", 0.2906, 0.2296, 0.3648], ["Dy", 0.2588, 0.3765, 0.4831], ["O", 0.5764, 0.4826, 0.6998], ["Mg", 0.3527, 0.076, 0.3902], ["Mg", 0.9101, 0.0656, 0.5288], ["O", 0.7254, 0.2652, 0.8828], ["Mg", 0.8331, 0.3815, 0.7922], ["Mg", 0.3191, 0.6459, 0.8791], ["O", 0.7324, 0.0302, 0.4512], ["O", 0.3135, 0.5533, 0.5024], ["O", 0.4033, 0.9125, 0.4022], ["O", 0.7252, 0.756, 0.7121], ["O", 0.9752, 0.4214, 0.8896], ["O", 0.569, 0.9304, 0.596], ["Mg", 0.8401, 0.3004, 0.5575], ["Dy", 0.3602, 0.5666, 0.1611], ["Mg", 0.6368, 0.4646, 0.187], ["O", 0.7702, 0.0426, 0.182], ["O", 0.1917, 0.7984, 0.4974], ["O", 0.6812, 0.3011, 0.5034], ["O", 0.1933, 0.0169, 0.4023], ["Mg", 0.4589, 0.8211, 0.2704], ["Mg", 0.8349, 0.13, 0.811], ["Mg", 0.0262, 0.771, 0.4587], ["Mg", 0.3284, 0.312, 0.7745], ["O", 0.0722, 0.8866, 0.7357], ["Mg", 0.2348, 0.8685, 0.3413], ["O", 0.3076, 0.7398, 0.7362], ["Mg", 0.111, 0.4545, 0.7943], ["O", 0.0924, 0.3723, 0.3853], ["O", 0.168, 0.2866, 0.8303], ["Dy", 0.5683, 0.5037, 0.8949], ["Dy", 0.0508, 0.2844, 0.0023], ["O", 0.3687, 0.4775, 0.8466], ["Dy", 0.9914, 0.508, 0.5107], ["O", 0.8638, 0.4674, 0.3613], ["O", 0.859, 0.7797, 0.2505], ["O", 0.6585, 0.8375, 0.047], ["O", 0.7524, 0.5279, 0.8572], ["O", 0.8996, 0.2075, 0.4127], ["O", 0.6687, 0.626, 0.4943], ["O", 0.8326, 0.4615, 0.6141], ["Mg", 0.4637, 0.0354, 0.6845], ["O", 0.2178, 0.4436, 0.0715], ["Mg", 0.7146, 0.4707, 0.4458], ["Mg", 0.5002, 0.7624, 0.0492], ["Mg", 0.5859, 0.1618, 0.8672], ["Mg", 0.0678, 0.2464, 0.6881], ["O", 0.1161, 0.4086, 0.6276], ["O", 0.3345, 0.4421, 0.2973], ["Dy", 0.7542, 0.2039, 0.0623], ["Mg", 0.8009, 0.9165, 0.3343], ["O", 0.3122, 0.9782, 0.6471], ["Dy", 0.7124, 0.1884, 0.3521], ["O", 0.9976, 0.6823, 0.6103], ["Dy", 0.0558, 0.9715, 0.9066], ["O", 0.5265, 0.6724, 0.1978], ["O", 0.899, 0.2488, 0.7037], ["O", 0.5719, 0.1117, 0.0422], ["Dy", 0.464, 0.2909, 0.26], ["Mg", 0.2169, 0.3363, 0.2173], ["O", 0.1465, 0.6098, 0.8483], ["Mg", 0.6023, 0.9808, 0.1509], ["O", 0.4237, 0.2331, 0.8883], ["O", 0.3403, 0.2362, 0.1225], ["Mg", 0.3597, 0.3583, 0.9985], ["O", 0.9581, 0.1316, 0.9385], ["O", 0.6252, 0.8721, 0.2944], ["Mg", 0.5603, 0.3181, 0.626], ["O", 0.2399, 0.9581, 0.9496], ["Mg", 0.1589, 0.9764, 0.5719], ["Mg", 0.7252, 0.5777, 0.6794], ["Mg", 0.905, 0.6094, 0.2653], ["O", 0.3894, 0.3483, 0.6221], ["Mg", 0.6967, 0.736, 0.1936], ["Mg", 0.3557, 0.8309, 0.5603], ["Dy", 0.8675, 0.5229, 0.0132], ["O", 0.289, 0.6924, 0.037], ["O", 0.7534, 0.578, 0.1532], ["O", 0.4702, 0.9694, 0.8444], ["Mg", 0.1344, 0.7214, 0.7138], ["O", 0.0715, 0.124, 0.5705], ["O", 0.9276, 0.9004, 0.4833], ["O", 0.9504, 0.8653, 0.0054], ["O", 0.4256, 0.9064, 0.1221], ["Mg", 0.5668, 0.971, 0.4226]]}, "structure_after_r2scan": {"lattice_angstrom": [[11.589, -0.018, -0.083], [-0.018, 11.473, -0.038], [-0.083, -0.038, 11.41]], "sites_fractional": [["O", 0.9989, 0.6208, 0.1081], ["O", 0.4695, 0.7068, 0.5606], ["Mg", 0.3124, 0.9002, 0.8005], ["Mg", 0.2617, 0.8527, 0.0839], ["Dy", 0.6269, 0.8606, 0.8492], ["O", 0.4933, 0.4457, 0.0756], ["O", 0.5712, 0.4459, 0.3438], ["Dy", 0.3909, 0.0854, 0.0072], ["Mg", 0.8036, 0.9369, 0.0396], ["Dy", 0.4045, 0.5629, 0.6657], ["O", 0.8371, 0.0168, 0.6825], ["Dy", 0.4849, 0.6003, 0.3993], ["Mg", 0.6218, 0.7679, 0.5734], ["O", 0.8879, 0.3497, 0.1032], ["Dy", 0.0936, 0.168, 0.3729], ["O", 0.5082, 0.6825, 0.8964], ["Dy", 0.8964, 0.8369, 0.6674], ["Mg", 0.9528, 0.3486, 0.2731], ["Mg", 0.2129, 0.646, 0.4038], ["Mg", 0.6869, 0.0517, 0.6179], ["O", 0.3303, 0.7052, 0.3019], ["O", 0.0761, 0.2414, 0.1918], ["O", 0.5809, 0.1587, 0.6944], ["O", 0.1433, 0.8581, 0.196], ["Mg", 0.9978, 0.7919, 0.1473], ["Mg", 0.1356, 0.5914, 0.0177], ["O", 0.0478, 0.6304, 0.3707], ["O", 0.6608, 0.2922, 0.1973], ["O", 0.731, 0.0158, 0.8994], ["O", 0.5191, 0.1275, 0.3502], ["O", 0.2884, 0.2293, 0.3602], ["Dy", 0.2591, 0.3756, 0.482], ["O", 0.5755, 0.4829, 0.6982], ["Mg", 0.3522, 0.0776, 0.3893], ["Mg", 0.9108, 0.0668, 0.5347], ["O", 0.7266, 0.2689, 0.8851], ["Mg", 0.8348, 0.3838, 0.7907], ["Mg", 0.318, 0.6441, 0.8783], ["O", 0.7313, 0.0318, 0.4543], ["O", 0.3124, 0.5534, 0.5016], ["O", 0.4031, 0.9141, 0.4021], ["O", 0.7259, 0.7561, 0.712], ["O", 0.977, 0.424, 0.8899], ["O", 0.5695, 0.9302, 0.5994], ["Mg", 0.8419, 0.3025, 0.5562], ["Dy", 0.3595, 0.5648, 0.1595], ["Mg", 0.6367, 0.465, 0.1879], ["O", 0.7707, 0.0406, 0.1837], ["O", 0.1912, 0.7987, 0.4957], ["O", 0.6827, 0.3026, 0.506], ["O", 0.1941, 0.0175, 0.4021], ["Mg", 0.4586, 0.8209, 0.271], ["Mg", 0.8339, 0.1323, 0.8137], ["Mg", 0.0253, 0.7717, 0.4569], ["Mg", 0.3282, 0.31, 0.7706], ["O", 0.0741, 0.8862, 0.7367], ["Mg", 0.2339, 0.8689, 0.3394], ["O", 0.3079, 0.7388, 0.7342], ["Mg", 0.1145, 0.454, 0.7972], ["O", 0.0902, 0.3711, 0.3891], ["O", 0.1703, 0.2849, 0.8338], ["Dy", 0.5676, 0.5001, 0.8944], ["Dy", 0.0504, 0.2856, 0.0029], ["O", 0.3673, 0.4758, 0.8452], ["Dy", 0.9934, 0.5078, 0.5125], ["O", 0.8634, 0.4664, 0.3634], ["O", 0.8593, 0.782, 0.2507], ["O", 0.6577, 0.8362, 0.0461], ["O", 0.7507, 0.528, 0.858], ["O", 0.8989, 0.2064, 0.4131], ["O", 0.6678, 0.627, 0.4901], ["O", 0.8344, 0.4639, 0.616], ["Mg", 0.4644, 0.0366, 0.6861], ["O", 0.2157, 0.4442, 0.0699], ["Mg", 0.7149, 0.471, 0.4467], ["Mg", 0.4998, 0.7608, 0.048], ["Mg", 0.5885, 0.1618, 0.87], ["Mg", 0.0678, 0.2463, 0.6901], ["O", 0.1189, 0.4081, 0.6298], ["O", 0.3366, 0.4408, 0.2974], ["Dy", 0.757, 0.202, 0.0639], ["Mg", 0.7994, 0.919, 0.3355], ["O", 0.3135, 0.979, 0.647], ["Dy", 0.7108, 0.1907, 0.3541], ["O", 0.9989, 0.6827, 0.6082], ["Dy", 0.0557, 0.973, 0.9072], ["O", 0.5263, 0.6709, 0.1992], ["O", 0.8994, 0.2482, 0.7035], ["O", 0.5703, 0.1147, 0.0474], ["Dy", 0.4657, 0.2905, 0.2544], ["Mg", 0.2197, 0.3317, 0.2155], ["O", 0.147, 0.6114, 0.8473], ["Mg", 0.602, 0.98, 0.1508], ["O", 0.4255, 0.2322, 0.8845], ["O", 0.3378, 0.2359, 0.1177], ["Mg", 0.3556, 0.3577, 0.9942], ["O", 0.9573, 0.1319, 0.9406], ["O", 0.6247, 0.8721, 0.2964], ["Mg", 0.5608, 0.3166, 0.6262], ["O", 0.2395, 0.9581, 0.9479], ["Mg", 0.1601, 0.9767, 0.5714], ["Mg", 0.7244, 0.5778, 0.682], ["Mg", 0.9035, 0.6094, 0.2658], ["O", 0.3908, 0.3454, 0.6193], ["Mg", 0.6959, 0.7359, 0.1956], ["Mg", 0.3564, 0.8312, 0.5591], ["Dy", 0.866, 0.5213, 0.0149], ["O", 0.289, 0.6928, 0.0359], ["O", 0.7533, 0.578, 0.1555], ["O", 0.4696, 0.9678, 0.8458], ["Mg", 0.1355, 0.7213, 0.7121], ["O", 0.0727, 0.1238, 0.5721], ["O", 0.926, 0.9006, 0.4851], ["O", 0.9469, 0.8646, 0.0004], ["O", 0.4266, 0.9059, 0.1216], ["Mg", 0.5661, 0.973, 0.4241]]}, "run_times": ["r²SCAN and HSE06 on the channel's crystal in our DFT code (4 atoms): 11 s on 16 vCPUs (Intel Xeon).", "melt, quench and vibrations of the glass with PET-MAD, 6 runs (116 atoms): 1,177 to 2,089 s each on 4 vCPUs (AMD EPYC, Intel Xeon).", "r²SCAN relaxation of the glass in our DFT code, 6 runs (116 atoms): 128 to 431 s each on 16 vCPUs (Intel Xeon).", "levels of the glass in our DFT code, once with HSE06 and twice with dielectric-dependent PBE0, 6 runs (116 atoms): 389 to 667 s each on 16 vCPUs (Intel Xeon).", "melt and quench of the insulator on the channel with PET-MAD, 10 runs (306 atoms): 563 to 1,778 s each on 16 vCPUs (AMD EPYC, Intel Xeon).", "r²SCAN relaxation of the stack in our DFT code, 10 runs (396 atoms): 446 to 1,351 s each on 16 vCPUs (Intel Xeon)."]}